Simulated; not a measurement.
{"formula": "Rb2Au2Se3", "space_group": "C2/c", "property": "Bader charges", "method": {"name": "r²SCAN+rVV10, with Bader's analysis of the density", "program": "our DFT code", "known_error": "In our tests on over 100 crystals, our DFT code's and VASP's mean charges of an element differed by 0.01 e in the median, and by about 0.3 e at most, in perchlorates, where our DFT code's match a calculation with all the electrons."}, "notes": ["Sites are numbered by element in the order of the structure's list, and are given only where an element's atoms differ by 0.05 e or more.", "A Bader charge is not an oxidation state: in a salt it's usually smaller, and in an alloy it also counts how the atoms share the space.", "Our own script averages the atoms' charges, and gives any maximum of the density on a bond between two like atoms of a non-metal or metalloid to those atoms.", "The values leave out spin–orbit coupling.", "The remaining notes are on the crystal's structure and ground state.", "The gap in r²SCAN+rVV10 is typically 20 to 30% too narrow, by our tests."], "structure": {"cell": {"a": 9.517, "b": 12.894, "c": 6.999, "beta": 90.76}, "sites": [["Rb", "8f", 0.2363, 0.1099, 0.1365], ["Au", "8f", 0.0687, 0.2923, 0.459], ["Se", "4e", 0, 0.4332, 0.25], ["Se", "8f", 0.1149, 0.1477, 0.6721]], "relaxed_in": "r²SCAN+rVV10", "starting_structure": "a calculated one, made by putting other elements into a structure from the Materials Project or the Crystallography Open Database and relaxing it with the learned potential PET-OMat"}, "values": {"mean_charges_e": {"Rb": 0.82, "Au": -0.14, "Se": -0.45}, "charges_of_unlike_sites_e": {"Se1": -0.52, "Se2": -0.41}, "mean_basin_volumes_Å3": {"Rb": 28.6, "Au": 29.3, "Se": 32.9}}, "ground_state": {"method": "r²SCAN+rVV10", "program": "our DFT code", "energy_above_hull_meV_per_atom": 33, "magnetic_order": "none"}, "run_times": {"this_property": ["Our DFT code, r²SCAN+rVV10 single point with Bader charges (14 atoms, 90 k-points): 25 s on 16 vCPUs (Intel Xeon)."]}}